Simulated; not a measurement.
{"formula": "FeRh", "space_group": "Pm-3m", "property": "surface energy and work function", "of": {"face": "(1 1 1)", "terminations": ["Fe, with Rh at 0.86 Å beneath it as cut", "Rh, with Fe at 0.86 Å beneath it as cut"]}, "method": {"name": "r²SCAN on a slab", "program": "dft", "known_error": "In our r²SCAN tests on four faces of Fe and Ni, work functions were 0.25 to 1.0 eV too low, and Fe's mean surface energy matched measurement; other magnets' are untested."}, "notes": ["The slab was started in the crystal's magnetic order, and no other was tried at the face.", "The surface stress is rough: in our test on one face of a metal, it went from 0.8 to 1.9 N/m with the mesh and the thickness.", "The moments are sizes, for each element's outermost atoms, however deep those lie. Each is within a sphere whose radius is about 0.4 of its atom's shortest bond, so a change in that bond at the face changes the value by that alone.", "The cut breaks 38.7 Fe–Rh (2.59 Å), 19.3 Fe–Fe (2.99 Å) and 19.3 Rh–Rh (2.99 Å) bonds per nm², for the two new faces together.", "The slab's two sides differ, so its energy and stress are their means, and any pair of numbers is in the order of the terminations.", "The slab is bare and stoichiometric. A learned potential (PET-OMat) chose its cut and starting positions, from which r²SCAN relaxed it, with its middle held. A reconstruction may have been missed, and no other thickness was tried.", "The remaining notes are on the crystal's structure and ground state.", "r²SCAN can give a metal moments that are too large, or that the real one lacks, and can choose the wrong order."], "caution": "The crystal's structure or ground state is in some doubt; see the notes after the results.", "structure": {"cell": {"a": 2.992}, "sites": [["Fe", "1a", 0, 0, 0], ["Rh", "1b", 0.5, 0.5, 0.5]], "relaxed_in": "r²SCAN", "starting_structure": "a measured one from the Crystallography Open Database", "slab": {"atoms": 14, "thickness_A": 12.1, "surface_cell": {"a": 4.23, "b": 4.23, "gamma": 60.0}}}, "values": {"mean_surface_energy_J_per_m2": 2.4, "work_function_eV": [3.95, 4.58], "mean_tensile_surface_stress_averaged_over_directions_N_per_m": 1.8, "outer_atoms_move_out_from_slab_middle_A": [{"Fe": -0.18}, {"Rh": -0.17}], "moment_within_spheres_of_topmost_atoms_μB": [{"Fe": 3.44, "Rh": 0.98}, {"Fe": 3.46, "Rh": 1.14}], "their_moment_within_spheres_in_the_crystal_μB": [{"Fe": 3.43, "Rh": 1.1}, {"Fe": 3.43, "Rh": 1.1}]}, "ground_state": {"method": "r²SCAN", "program": "dft", "energy_above_hull_meV_per_atom": 0, "magnetic_order": "ferromagnetic"}, "notes_on_the_results": {"notes": ["Another cut of this face gives 2.44 J/m².", "The remaining notes are on the crystal's structure and ground state.", "The ground state leaves out spin–orbit coupling, which is strong on Rh, and can change or remove the moments, and with them the order and any gap."]}, "run_times": {"this_property": ["The learned potential PET-OMat, first guess at the structure, which DFT may not use (2 atoms): 7 s on 4 vCPUs (AMD EPYC).", "The learned potential PET-OMat, screening and relaxations of candidate slabs, 3 runs (at most 96 atoms): from 21 s (1 face) to 42 s (7 faces) on 16 vCPUs, summing to 84 s.", "r²SCAN relaxation in a fixed cell, 2 runs (14 atoms, spin-polarised, cell with vacuum): 48 s (81 k-points, 5 steps) and 83 s (117 k-points, 4 steps) on 4 vCPUs.", "r²SCAN relaxation in a fixed cell, 3 runs (spin-polarised, cell with vacuum): from 21 s (10 atoms, 169 k-points, 4 steps) to 72 s (20 atoms, 91 k-points, 5 steps) on 16 vCPUs (AMD EPYC), summing to 2.7 min.", "r²SCAN single point, 4 runs (spin-polarised, cell with vacuum): from 29 s (14 atoms, 247 k-points) to 86 s (28 atoms, 104 k-points) on 16 vCPUs (AMD EPYC), summing to 3.9 min.", "r²SCAN single point, 6 runs (spin-polarised): from 19 s (2 atoms, 7,942 k-points) to 1.9 min (4 atoms, 3,952 k-points) on 4 vCPUs (AMD EPYC), summing to 4.9 min.", "Together these used 2.6 vCPU-hours.", "These runs were for 5 cuts of its faces together."]}}